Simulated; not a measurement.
{"formula": "Hf4Fe2Sn5", "space_group": "P2/m", "property": "magnetocrystalline anisotropy and orbital moments", "method": {"name": "r²SCAN with spin–orbit coupling, in the projected form, by second variation, summed by tetrahedra", "program": "dft", "known_error": "On 20 ferromagnetic metals in our tests, given their measured structures and orders, it had the measured easy direction for 16 and the anisotropy constant within a factor of two for 10, but another order can reverse its sign. r²SCAN has no unique form for spins that can tilt. On 60 random magnets with small cells, in the DFT code but with smearing, older PAW data and coarser k-meshes, the spin–orbit part in its multicollinear form, which we trust less, differed from the projected form's by a median of 21%, and had the other sign for 6. In the projected form, second variation came within 10% of self-consistent runs for 56 of the 58 of those that had both."}, "notes": ["In the calculated order, spins are opposed in all of the Fe–Fe pairs at 2.76 Å and in none at 3.28 Å. The real crystal's pattern can be another.", "With so heavy an element, second variation can be a third off a self-consistent result.", "The anisotropy is for 0 K, and includes the dipolar energy. We haven't tested the orbital moments against measurements.", "An element's sites are numbered as they come in the structure.", "The remaining notes are on the crystal's structure and ground state.", "r²SCAN puts the magnetic metals Cr, Fe and Co too low in energy beside many of their compounds, so one that has been made can seem unstable, most of all where that element is among its competing phases.", "r²SCAN can give a metal moments that are too large, or that the real one lacks, and can choose the wrong order."], "caution": "The crystal's structure or ground state is in some doubt; see the notes after the results.", "structure": {"cell": {"a": 7.421, "b": 3.284, "c": 9.171, "beta": 92.77}, "sites": [["Hf", "2m", 0.3028, 0, 0.1504], ["Hf", "2m", 0.2983, 0, 0.5641], ["Fe", "2n", 0.4187, 0.5, 0.3617], ["Sn", "1b", 0, 0.5, 0], ["Sn", "2n", 0.0465, 0.5, 0.3368], ["Sn", "2n", 0.3569, 0.5, 0.8563]], "relaxed_in": "r²SCAN", "starting_structure": "a calculated one from the Alexandria database"}, "values": {"anisotropy_constant_MJ_per_m3": 0.8, "anisotropy_energy_meV_per_magnetic_atom": 0.56, "easy_axis": "[0.54 0 1]", "hard_axis": "b", "direction_is_clear_of_the_k_point_error": true, "orbital_moments_μB": {"spins along [0.54 0 1]": {"Hf1": -0.004, "Hf2": 0.0, "Fe": 0.059}, "spins along [1 0 −0.32]": {"Hf1": -0.001, "Hf2": -0.004, "Fe": 0.039}}}, "ground_state": {"method": "r²SCAN", "program": "dft", "energy_above_hull_meV_per_atom": 103, "magnetic_order": "antiferromagnetic"}, "notes_on_the_results": {"notes": ["Spin–orbit coupling is added to the collinear state by second variation. In r²SCAN the spin moments within atomic spheres are Hf1 ±0.09, Fe ±1.60 μB.", "The easiest direction is [0.54 0 1]. Spins along [1 0 −0.32] cost 0.56 meV per magnetic atom more, and along b, the hardest, 0.59. The barrier between the first two is K = 0.80 MJ/m³, to within about 0.12 from the k-points and how they are summed.", "In meV per magnetic atom, the energy along [1 0 −0.32] less that along [0.54 0 1] is made of +0.57 from spin–orbit coupling in second variation with smearing, +0.00 from removing the smearing and −0.01 from the dipolar fields between the atoms (without a sample's shape). Half the change in each element's spin–orbit energy is Hf +0.40, Fe +0.04, Sn +0.14. That splits what two elements cause together equally between them, and would add up to the first part if second order were exact.", "Orbital moments are means over a site's atoms, projected on orthogonalised (Löwdin) atomic orbitals, in second variation, and positive where parallel to the atom's spin.", "The dipolar part is summed over the spin density of the run without spin–orbit coupling. It leaves out each atom's field on itself, taking an atom to be all the points that lie nearest to it.", "In its projected form, r²SCAN sees the spin density only along the direction that is being tested, so a tilt of the spins away from that direction has no exchange field.", "The finest k-mesh has 4,860 points. The directions' energies are summed on it by tetrahedra, which have no smearing but converge more slowly with the k-mesh. The density, the spin and orbital moments and the elements' shares have a Gaussian smearing of 0.1 eV. The PAW data and the cutoff, of 561 eV, are the defaults of the DFT code.", "The remaining notes are on the crystal's structure and ground state.", "Against the structure on which the magnetic orders were first compared, the lowest one's relaxation strains the crystal by up to 1.0% and shifts atoms by up to 0.05 Å."]}, "run_times": {"this_property": ["r²SCAN single point (11 atoms, 180 k-points, spin-polarised): 67 s on 8 vCPUs (Intel Xeon).", "NumPy and SciPy, dipolar sum over the spin density: 6 s on 8 vCPUs (Intel Xeon).", "r²SCAN single point with force-theorem magnetic anisotropy, continued from the converged state, 2 runs (11 atoms, 180 k-points, spin-polarised): 12 min (1,440-point k-mesh for the non-self-consistent bands) and 41 min (4,860-point k-mesh for the non-self-consistent bands) on 8 vCPUs (Intel Xeon).", "Together these used 7.2 vCPU-hours."]}}